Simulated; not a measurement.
{"formula": "Zr6AlSb2", "space_group": "P-62m", "property": "Mössbauer parameters", "of": {"nucleus": "121Sb"}, "method": {"name": "r²SCAN", "program": "dft", "known_error": "In our tests its isomer shifts missed 16 measured ones by 0.5 mm/s on average, and its quadrupole couplings missed 83 measured ones of various elements, three of them Sb's, by 10% in the median."}, "notes": ["The parameters are for atoms at rest. Velocities are for the γ ray of 37.13 keV. The coupling is eQVzz, for the ground level's tabulated quadrupole moment Q of −543 mb (Stone, IAEA, INDC(NDS)-0833, 2021).", "The isomer shift is against InSb, from the density at the nucleus by a straight line that is fitted to the measured shifts of 16 sites. In our tests that line put InSb itself at +0.47 mm/s, and not at zero. How well it ranks similar crystals hasn't been tested.", "Spin–orbit coupling is left out, which can move the gradients at and beside Sb. In our tests it moved some heavy elements' by next to nothing, and Bi's in Bi₂Se₃ by over half."], "values": {"sites": {"Sb": {"isomer_shift_mm_per_s": 2.22, "quadrupole_coupling_mm_per_s": -1.71, "Vzz_1e21_V_per_m2": 3.91, "asymmetry": 0, "Vzz_axis": "along c"}}}, "structure": {"cell": {"a": 7.624, "c": 3.986}, "sites": [["Zr", "3f", 0.4017, 0, 0], ["Zr", "3g", 0.7558, 0, 0.5], ["Al", "1a", 0, 0, 0], ["Sb", "2d", "1/3", "2/3", 0.5]], "relaxed_in": "r²SCAN", "starting_structure": "a calculated one from the Alexandria database"}, "ground_state": {"method": "r²SCAN", "program": "dft", "energy_above_hull_meV_per_atom": 0, "magnetic_order": "none"}, "notes_on_the_results": {"notes": ["By Löwdin's projections, Sb's valence shell holds 1.48 s and 3.80 p electrons, of which the p orbital along the axis of Vzz holds 1.25 electrons, and the two across it 1.28 each on average. These counts move charge from anions to cations, so they compare only between sites with like neighbours, and to about 0.03 electron. In our tests an imbalance of under 0.2 electron followed the gradient poorly. In a few test crystals an s electron was worth about −19 mm/s of shift, and a p electron +1."]}, "run_times": {"this_property": ["r²SCAN single point with electric field gradients (9 atoms, 2,541 k-points): 18 s on 16 vCPUs (AMD EPYC).", "r²SCAN single point with electric field gradients (9 atoms, 1,296 k-points): 34 s on 4 vCPUs (AMD EPYC).", "r²SCAN single point (9 atoms, 637 k-points): 32 s on 4 vCPUs (AMD EPYC).", "Together these used 9.2 vCPU-minutes."]}}